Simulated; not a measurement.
{"formula": "Zn2Te3O8", "space_group": "C2/c", "property": "point defect", "of": {"defect": "N on O's site", "site": ["O", "8f", 0.2355, 0.5179, 0.4624]}, "method": {"name": "r²SCAN supercell at one k-point, searched from several starting structures in PBEsol, relaxed in VASP, given its energies by single points in our DFT code, corrected for its size, and set against HSE06's band edges", "program": "VASP 6.6.1 for the supercells' structures, with our DFT code for their energies, our DFT code for the band edges and the permittivity, and pydefect 0.10.1 for the correction", "known_error": "Twenty-four acceptors' levels were 0.26 eV from measured ones on average, and mostly too deep; formation energies were 0.5 eV off for Schottky and Frenkel pairs, nearly all in halides, and a like calculation of neutral oxygen vacancies was 0.8 eV off. All those tests but the oxygen vacancies' had VASP's energies for the supercells, and not our DFT code's. The cells weren't relaxed again in our DFT code, which would usually change the energies only slightly. A capture's relaxation and emission peak are more sensitive to that."}, "notes": ["N₂ and O₂ are taken as no richer than at 1000 K and 1 bar, and all else is at 0 K.", "The remaining notes are on the crystal's structure and ground state.", "The gap in r²SCAN is typically 20 to 30% too narrow, by our tests."], "caution": "Some of these results are doubtful; see the notes after them.", "values": {"host_band_gap_eV": 4.75, "stable_charges": null, "transition_levels": [{"charges": "+3/+2", "above_valence_band_eV": null, "below_conduction_band_eV": null}, {"charges": "+2/+1", "above_valence_band_eV": null, "below_conduction_band_eV": null}, {"charges": "+1/-1", "above_valence_band_eV": null, "below_conduction_band_eV": null}], "formation_energy_with_fermi_level_at_valence_band_top_eV": {"+3": null, "+2": null, "+1": null, "0": 3.9, "-1": 5.22}, "formation_energy_with_fermi_level_in_mid_gap_eV": 2.85, "growth_for_these_energies": {"favours_the_defect": "most", "chemical_potentials_from_elements_at_0_K_eV": {"N": -1.03, "O": -1.68}, "in_equilibrium_with": ["N₂ gas at 1000 K and 1 bar", "elemental Te", "solid ZnTeO₃ from the Materials Project"]}, "unpaired_electrons": {"+3": null, "+2": null, "+1": 0, "-1": 0}, "capture_of_a_carrier": {"charge_before": 0, "captures": "electron", "zero_phonon_line_eV": 3.42, "relaxation_energy_eV": 0.87, "mean_phonon_energy_meV": 55, "huang_rhys_factor": 15.9, "classical_barrier_to_nonradiative_capture_eV": 1.87, "emission_peak_if_radiative_eV": 2.55, "emission_width_at_300_K_eV": 0.58}}, "structure": {"cell": {"a": 12.696, "b": 5.192, "c": 11.833, "beta": 99.71}, "sites": [["Zn", "8f", 0.2275, 0.2197, 0.3427], ["Te", "4e", 0, 0.8664, 0.25], ["Te", "8f", 0.1368, 0.2035, 0.0534], ["O", "8f", 0.0815, 0.0908, 0.3545], ["O", "8f", 0.1133, 0.1037, 0.6411], ["O", "8f", 0.1971, 0.388, 0.1863], ["O", "8f", 0.2355, 0.5179, 0.4624]], "relaxed_in": "r²SCAN", "starting_structure": "a measured one from the Crystallography Open Database"}, "ground_state": {"method": "r²SCAN", "program": "our DFT code", "energy_above_hull_meV_per_atom": 0, "magnetic_order": "none"}, "notes_on_the_results": {"notes": ["Charges from +3 to −1 were calculated, in a supercell of 78 atoms whose images lie 10.0 Å apart. There, at one mean-value k-point, away from Γ, VASP relaxed 18 defect structures with PBEsol, and then, with r²SCAN, the best at each charge that the defect held. A relaxation stops, often at its first step in the second functional, once it is predicted to gain under 4 meV more in the first or 8 meV in the second, and that gain is counted. One that runs out of steps may have up to 50 meV left. The size correction (after Kumagai and Oba) uses a static permittivity of 10 to 29 by axis. Of three sites it is on the one that is lowest at a charge of −1, by 0.41 and 0.46 eV in PBEsol. Its other charges were started only there, and on another site its levels may differ. Of the four sites that O has, only three were calculated.", "Aligned by the mean electrostatic potential, HSE06's valence-band top lies 0.59 eV below r²SCAN's, and its conduction-band bottom 0.30 eV above r²SCAN's, whose gap is 3.87 eV with the supercell's settings. These values leave out spin–orbit coupling, which narrows the ground state's gap by 0.03 eV. Unless it is said below, a deep level stays put while those edges move, so its depth changes by that edge's shift.", "The formation energies and levels are from single points in our DFT code with r²SCAN, at the same k-point, on the structures that VASP relaxed: the perfect cell's and the defect's at charges of +3, +2, +1, 0 and −1. The elements' energies are our DFT code's too, as the chemical potentials are. The structures, the spins, the orbitals that decide which states count and the relaxation that follows a capture are VASP's. So are r²SCAN's own gap and band edges above, and the energy by which the perfect crystal traps a carrier, which therefore compares only roughly with the energies here.", "At a charge of −1, it has 2 Te at 1.96 to 2.11 Å and 2 Zn at 2.03 to 2.30 Å, where O had 2 Te at 1.92 to 2.30 Å and 1 Zn at 2.09 Å. At a charge of +2, with one unpaired electron and 86% of the atoms' spin on one N and one O, it has 1 O at 1.28 Å, 1 Zn at 2.01 Å and 1 Te at 2.10 Å, where O had 2 Te at 1.92 to 2.30 Å and 1 Zn at 2.09 Å (of which 1 Te is now 3.93 Å away), and lies 1.6 Å off the site, and one O atom has moved 1.0 Å off its site. At a charge of +3, it has 1 O at 1.19 Å and 1 Zn at 2.18 Å, where O had 2 Te at 1.92 to 2.30 Å and 1 Zn at 2.09 Å (of which 2 Te are now 2.24 to 3.95 Å away), and lies 1.6 Å off the site, and one O atom has moved 1.0 Å off its site.", "At a charge of +1 it or the atoms near it can rearrange, but the best such structure that was found misses being stable by 0.24 eV where it comes nearest: it has 2 Te at 2.00 to 2.04 Å and 1 Zn at 2.11 Å, where O had 2 Te at 1.92 to 2.30 Å and 1 Zn at 2.09 Å.", "At a charge of 0 the defect can capture an electron from the conduction-band bottom, which frees 3.42 eV. The atoms then move, by 3.0 amu^½ Å in mass-weighted distance, and give 0.87 eV to phonons, so the emission peaks at 2.55 eV. Of that relaxation, 0.34 eV is the correction for the cell's size, mostly for the ions' polarisation beyond it. The motion and its forces are only those within the cell. By the forces that set off that motion, the phonons' mean energy is 55 meV, and so the Huang–Rhys factor is 16. That makes the band 0.52 eV wide at half its height in the cold, and 0.58 eV at 300 K. The two states' parabolas cross 1.9 eV up, which is the classical barrier to capture without light. Any error in HSE06's gap passes into these energies. This capture is at the level (0/−1), 1.33 eV above the valence-band top and 3.42 eV below the conduction-band bottom. That isn't among the levels above, since the state at a charge of 0 misses being stable by 0.01 eV where it comes nearest. In that state, with one unpaired electron and 58% of the atoms' spin on one N, it has 2 Te at 2.03 to 2.23 Å and 2 Zn at 2.06 to 2.38 Å, where O had 2 Te at 1.92 to 2.30 Å and 1 Zn at 2.09 Å. Stiff modes rule the phonons' mean energy, so the Huang–Rhys factor is a lower bound. The electron is taken from its band's edge, though by this method it first traps itself in this crystal, by 1.03 eV, which would lower the zero-phonon line by as much. In our tests in GaN, this method's emission peaks were 0.15 to 0.9 eV too low.", "The closed shell at a charge of +1 came out unstable beside a stable open one, from whose structure it wasn't started. So a lower form or spin of it may have been missed, and its energy and levels aren't settled.", "These numbers aren't settled, and are only for information. With the Fermi level at the valence-band top, the formation energy came out at 2.80 eV at a charge of +1.", "Only the nearest neighbours are listed, so longer bonds may be left out. HSE06 often makes so wide a gap too narrow, by a few tenths of an eV or, in the widest, by over 2 eV, so levels may lie further from one edge or both than is given, and one just inside the true gap may be missed. The edges' error also passes into the formation energies of charged states, and of those with a shallow or localised carrier.", "With two or more holes, this defect may have a lower structure than the search found, since the atoms around it can then bond or move in more ways than were tried. So the values that this is likeliest to change aren't given, and the others are for the structures that were found."]}, "run_times": {"this_property": ["Our DFT code, r²SCAN single point, 7 runs: from 10 s (26 atoms, 24 k-points) to 2.3 min (78 atoms, 1 k-point, spin-polarised) on 4 vCPUs, summing to 8.2 min.", "Our DFT code, HSE06 single point with band energies (26 atoms, 16 k-points, bands at 4 k-points): 2.2 min on 16 vCPUs (AMD EPYC).", "Our DFT code, r²SCAN single point with band energies (26 atoms, 60 k-points, bands at 4 k-points): 21 s on 4 vCPUs (Intel Xeon 6975P-C).", "Our DFT code, r²SCAN DFPT Γ-point phonons, permittivity and Born charges with their ground state (26 atoms, 24 k-points, further k-points of its own for the field's response): 78 s on 16 vCPUs (Intel Xeon).", "pydefect, finite-size charge corrections, 21 runs: 2 to 4 s each on 4 vCPUs (AMD EPYC), summing to 56 s.", "Its runs, timed or not, include those on the perfect crystal, and any on an element, but not those behind its hull of competing phases."]}}